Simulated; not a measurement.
{"formula": "Al2SbAs", "space_group": "P-4m2", "property": "point defect", "of": {"defect": "Sb on As's site"}, "method": {"name": "HSE06 supercell at one k-point, with the atoms relaxed from where r²SCAN+rVV10 left them after a search in PBEsol, and corrected for its size, with r²SCAN+rVV10's changes of energy in a larger supercell of 96 atoms", "program": "VASP 6.6.1, with our DFT code for the band gap and the permittivities, and pydefect 0.10.1 for the correction", "known_error": "This sort of defect wasn't checked systematically, but donors' levels deeper than 0.1 eV were 0.3 eV from measured ones on average, and anion vacancies' 0.5 eV; those tests had no larger supercell and no relaxation in the hybrid."}, "notes": ["Charges from +2 to −2 were calculated, in a supercell of 48 atoms whose images lie 11.1 Å apart. There, at one mean-value k-point, away from Γ, VASP relaxed 14 defect structures with PBEsol, and then, with r²SCAN+rVV10, the best at each charge that the defect held. A relaxation stops, often at its first step in the second functional, once it is predicted to gain under 4 meV more in the first or 8 meV in the second, and that gain is counted. One that runs out of steps may have up to 50 meV left. The size correction (after Kumagai and Oba) uses a static permittivity of 11.0 to 11.2 by axis.", "An electron that might trap itself beside it wasn't sought. Only the nearest neighbours are listed, so longer bonds may be left out.", "The remaining notes are on the crystal's structure and ground state.", "Without spin–orbit coupling, a narrow gap in r²SCAN+rVV10 of a compound of Sb, Te, Hg or Tl can be too wide as well as too narrow.", "With spin–orbit coupling a gap in r²SCAN+rVV10 is usually too narrow, so it needn't be nearer the real one than the gap without."], "structure": {"cell": {"a": 4.177, "c": 5.92}, "sites": [["Al", "2g", 0, 0.5, 0.2692], ["Sb", "1a", 0, 0, 0], ["As", "1c", 0.5, 0.5, 0.5]], "relaxed_in": "r²SCAN+rVV10", "starting_structure": "an ordered model of a disordered alloy, made by putting other elements into a structure from the Materials Project or the Crystallography Open Database and relaxing it with the learned potential PET-OMat"}, "values": {"host_band_gap_eV": 1.38, "stable_charges": [0], "transition_levels": []}, "ground_state": {"method": "r²SCAN+rVV10", "program": "our DFT code", "energy_above_hull_meV_per_atom": 37, "magnetic_order": "none"}, "repeats": [{"of": "the study of a defect in HSE06", "report": ["Our DFT code repeated one HSE06 run for each charge that counts, on the structure that was picked from VASP's runs, with its own PAW files. Counting from the valence-band top, it has no level in the gap. VASP's values are in brackets. The relaxations, the gap, the step from the supercell's k-point to the true valence-band top and the permittivity weren't repeated. Our DFT code's orbitals weren't examined, so VASP's runs decide which states count. The larger supercell wasn't repeated, so our DFT code's energies are the first one's, with the changes that VASP found in the larger.", "VASP finds no donor level, and the states that our DFT code repeated give none. VASP finds no acceptor level, and the states that our DFT code repeated give none."], "run_times": {"this_calculation": ["Our DFT code, HSE06 single point, 2 runs (48 atoms, 1 k-point): 39 to 44 s each on 16 vCPUs.", "Our DFT code, r²SCAN+rVV10 single point with band energies (4 atoms, 245 k-points, bands at 26 k-points): 8 s on 4 vCPUs (AMD EPYC).", "Together these used 23 vCPU-minutes."]}}], "notes_on_the_results": {"notes": ["VASP then relaxed the perfect cell and one of the defect's structures in HSE06, on the same lattice but without dispersion forces. The perfect cell's atoms moved by up to 0.01 Å, which gained 0.01 eV, and the defect's structures were given the same moves beforehand. The valence-band top is the perfect cell's highest level, moved by r²SCAN's step from its k-point to the true top. The gap of 1.38 eV is HSE06's by our DFT code on r²SCAN's structure, plus the 0.05 eV by which relaxing widened it at the cell's k-point. These values leave out spin–orbit coupling, which narrows the ground state's gap by 0.17 eV.", "With r²SCAN+rVV10, VASP also relaxed the states that are stable or nearly so in a larger supercell, of 96 atoms whose images lie 14.5 Å apart, and corrected them likewise. That changed their energies by −0.03 eV at 0. HSE06 wasn't run in that cell, and its energies at those charges are given the same changes.", "The defect is neutral at every Fermi level, with no level found in the gap. No positive state was found to be stable in the gap. No negative state was found to be stable in the gap.", "Counting from the valence-band top, the study from r²SCAN+rVV10's energies, in HSE06's gap of 1.33 eV on r²SCAN's structure, has no level in the gap.", "At a charge of 0, it has 4 Al at 2.64 Å, where As had 4 Al at 2.50 Å.", "The defect's own relaxation in HSE06 gained 0.01 eV at 0."]}, "run_times": {"this_property": ["Our DFT code, r²SCAN single point, 2 runs (4 atoms): 5 s (96 k-points) and 9 s (392 k-points) on 4 vCPUs (AMD EPYC).", "Our DFT code, r²SCAN single point with band energies, 3 runs (4 atoms): from 5 s (96 k-points, bands at 78 k-points) to 5 s (245 k-points, bands at 4 k-points) on 4 vCPUs (AMD EPYC), summing to 15 s.", "Our DFT code, HSE06 single point with band energies (4 atoms, 245 k-points, bands at 4 k-points): 29 s on 16 vCPUs (AMD EPYC).", "Our DFT code, r²SCAN DFPT Γ-point phonons, permittivity and Born charges with their ground state (4 atoms, 216 k-points, 1,000-point k-mesh for the density and further k-points of its own for the field's response): 54 s on 4 vCPUs (AMD EPYC).", "pydefect, finite-size charge corrections, 14 runs: 2 s each on 4 vCPUs, summing to 28 s.", "Its runs, timed or not, include those on the perfect crystal, and the semilocal search for the defect's structures."]}}